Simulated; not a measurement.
{"formula": "CaAlSiH", "space_group": "P3m1", "property": "piezoelectric response", "method": {"name": "r²SCAN, from the Berry phases and stresses of strained cells, the Born charges and the vibrations at Γ, at 0 K", "program": "dft", "known_error": "In our tests of r²SCAN on three crystals like wurtzite, d₃₃ was 2 to 20% from the measured one, and a soft crystal's coefficients, or those whose electrons' and atoms' parts largely cancel, can be much further off."}, "notes": ["The H nuclei's zero-point motion is left out, and can change the response greatly where a hydrogen bond is short or a group of atoms turns easily.", "The coefficients are the independent ones of one domain, in Voigt's notation, with x along a and y in the plane of a and b. e is for a held strain, and d for a free crystal. Both change sign in the inverted crystal."], "values": {"largest_longitudinal_e_C_per_m2": 1.03, "largest_longitudinal_d_pC_per_N": 16.3, "largest_shear_d_pC_per_N": 16.0, "size_of_hydrostatic_d_pC_per_N": 12.5, "largest_longitudinal_g_mV_m_per_N": 80.1, "largest_thickness_coupling_k2_percent": 7.6, "largest_shear_thickness_coupling_k2_percent": 5.8, "largest_clamped_film_e31f_C_per_m2": 0.61, "largest_harvesting_figure_GPa": 2.0, "e_C_per_m2": {"e15": -0.14, "e22": 0.39, "e31": 0.01, "e33": -1.03}, "d_pC_per_N": {"d15": -6.6, "d22": 4.4, "d31": 1.9, "d33": -16.3}, "elastic_constants_GPa": {"C11": 158, "C12": 49.8, "C13": 23.6, "C33": 68.7, "C44": 38.9, "C14": -13.1}}, "structure": {"cell": {"a": 4.126, "c": 4.732}, "sites": [["Ca", "1a", 0, 0, 0], ["Al", "1b", "1/3", "2/3", 0.4578], ["Si", "1c", "2/3", "1/3", 0.5671], ["H", "1b", "1/3", "2/3", 0.0916]], "relaxed_in": "r²SCAN", "starting_structure": "a calculated one from the Materials Project"}, "ground_state": {"method": "r²SCAN", "program": "dft", "energy_above_hull_meV_per_atom": 5, "magnetic_order": "none"}, "notes_on_the_results": {"notes": ["The longitudinal e is largest in size along c, at −1.03 C/m². Of that, +0.07 comes from the electrons with the atoms held, and −1.10 from the atoms' shifts, to which the vibration at 180 cm⁻¹ (49% Ca and 49% Si, by kinetic energy) gives −0.55.", "A plate's most nearly longitudinal thickness vibration has a coupling k² of up to 7.6%, with the plate's normal along c. Along it, the static permittivity with the cell held is 21.0, and the stiffness against stretching is 69 GPa. A shear thickness vibration's k² is up to 5.8%, with the normal along (x, y, z) = (0.00, 0.54, 0.84). Its motion is along (x, y, z) = (0.00, −0.58, 0.82), with an e of 0.66 C/m² in size and a stiffness at zero field of 38.0 GPa. The static permittivity along that normal is 20.9.", "In a film that its substrate holds in the plane, the transverse coefficient e₃₁,f, which is the charge on its faces for a stretch in the plane, is up to 0.61 C/m² in size, with the film's normal along (x, y, z) = (0.00, −0.92, 0.39). With that normal, e₃₁,f is +0.61 C/m² for a stretch along (x, y, z) = (1.00, 0.00, 0.00), against −0.23 for one across that. Of the +0.61, −0.28 comes from the electrons with the atoms held, and +0.89 from the atoms' shifts, to which the vibration at 171 cm⁻¹ (58% Ca, 23% Si and 19% Al, by kinetic energy) gives +0.52. The harvesting figure e₃₁,f²/ε is up to 2.0 GPa, with the normal along (x, y, z) = (0.00, −0.93, 0.37), where the film's relative permittivity is 21.0.", "In size, the largest longitudinal d is 16.3 pC/N, along c. The largest voltage coefficient g of a plate with electrodes on its faces, which is d over the free crystal's permittivity, both along its normal, is 80.1 mV m/N, along c. The largest shear coefficient of any cut is 16.0 pC/N in size, with the field along (x, y, z) = (0.00, 0.70, 0.71), and the shear in a plane that contains the field. The hydrostatic coefficient, which is the polarisation that an equal pressure on all sides gives, is 12.5 pC/N in size. For a field along the polar axis, in whichever sense gives the larger result, the least of the three principal strain coefficients is −1.9 pC/N.", "The remaining notes are on the crystal's structure and ground state.", "At its size, the gap in r²SCAN is typically 20 to 40% too narrow, by our tests, and can be under half the real one."]}, "run_times": {"this_property": ["r²SCAN DFPT Γ-point phonons, permittivity and Born charges with their ground state (4 atoms, 448 k-points, 1,584-point k-mesh for the density and further k-points of its own for the field's response): 21 s on 16 vCPUs (AMD EPYC).", "r²SCAN single point with Berry-phase polarisation, 5 runs (4 atoms, 448 k-points): 7 to 11 s each on 4 vCPUs (AMD EPYC), summing to 48 s.", "Together these used 8.8 vCPU-minutes."]}}